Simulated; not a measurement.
{"formula": "Zn4Ta2O9", "space_group": "P-1", "property": "orbital make-up of the electronic states", "method": {"name": "r²SCAN, with Löwdin's projections of the states", "program": "our DFT code", "known_error": "In our tests on 61 crystals, our DFT code and VASP agreed within 0.05 eV on a centre and 1 point on a share nine times in ten, but another choice of orbitals often changes a share by 10 to 60% of itself, and typically moves a centre by 0.1 eV, or by 0.3 for an early metal's d and 0.7 for a metal's p."}, "notes": ["Our DFT code projects the states on free atoms' orbitals, made orthogonal by Löwdin's method, and our own script averages over energy, so counts and shares are approximate.", "A shell's centre is the mean energy of the middle 80% of its filled states, over all its element's atoms, and its marks are the means around their 10% and 90% points. Its count includes its share of the bonds, so a formally empty shell has one too.", "What a shell has below the lowest energy that is counted, as in the 2s bands of N, O and F, is left out, so its count can be short.", "In our tests against measurement (in arXiv:1505.05245 and arXiv:2007.11150), r²SCAN put the d states of Zn and Cd 1.6 to 3.2 eV too high.", "Energies are from the valence-band top, and states are counted down to −12 eV, or −17 for Zn 3d. A shell may have gaps between its marks, so its centre is a mean and needn't be a level. Weight in a distant band can pull a mark far out, and the centre too.", "The shares of the highest filled and the lowest empty state are means over any states that are degenerate with them. Those within 0.3 eV can differ, since a flatter band nearby can outweigh that state.", "The rest of the states lies in shells that aren't named, such as most elements' outer s, or in no orbital, as between the atoms. Most metals' empty p shells aren't projected on, so their neighbours' counts and shares take in part of that weight.", "These states are calculated without spin–orbit coupling, which would split Ta 5d.", "The remaining notes are on the crystal's structure and ground state.", "In a wide-gap oxide of Ti, V, Nb, Ta, Mo or W, the gap in r²SCAN is typically 0 to 15% below the measured edge of absorption, by our tests."], "structure": {"cell": {"a": 8.735, "b": 8.805, "c": 10.367, "alpha": 87.17, "beta": 87.34, "gamma": 61.31}, "sites": [["Zn", "2i", 0.0068, 0.258, 0.2308], ["Zn", "2i", 0.04, 0.3441, 0.5664], ["Zn", "2i", 0.1028, 0.561, 0.0585], ["Zn", "2i", 0.2215, 0.8006, 0.2571], ["Zn", "2i", 0.3283, 0.5955, 0.5453], ["Zn", "2i", 0.3394, 0.0641, 0.0695], ["Zn", "2i", 0.3611, 0.6738, 0.9613], ["Zn", "2i", 0.4283, 0.8951, 0.4522], ["Ta", "1a", 0, 0, 0], ["Ta", "1b", 0, 0, 0.5], ["Ta", "2i", 0.3068, 0.002, 0.7423], ["Ta", "2i", 0.3251, 0.3538, 0.2969], ["Ta", "2i", 0.3328, 0.3532, 0.8009], ["O", "2i", 0.0898, 0.0483, 0.3373], ["O", "2i", 0.0926, 0.7593, 0.9417], ["O", "2i", 0.0969, 0.056, 0.8372], ["O", "2i", 0.1166, 0.7537, 0.446], ["O", "2i", 0.1267, 0.4128, 0.9074], ["O", "2i", 0.1259, 0.4076, 0.4061], ["O", "2i", 0.218, 0.5631, 0.701], ["O", "2i", 0.2233, 0.9527, 0.5829], ["O", "2i", 0.2228, 0.2639, 0.1712], ["O", "2i", 0.2303, 0.9139, 0.078], ["O", "2i", 0.2378, 0.572, 0.2019], ["O", "2i", 0.2407, 0.2351, 0.6728], ["O", "2i", 0.4099, 0.0869, 0.8798], ["O", "2i", 0.4364, 0.4216, 0.9253], ["O", "2i", 0.442, 0.7668, 0.813], ["O", "2i", 0.4527, 0.4008, 0.4247], ["O", "2i", 0.4542, 0.7534, 0.3108], ["O", "2i", 0.4631, 0.0924, 0.3756]], "relaxed_in": "r²SCAN", "starting_structure": "a calculated one from the Materials Project"}, "values": {"filled_shells": {"Zn 3d": {"electrons_per_atom": 9.9, "centre_eV": -4.47, "lower_mark_eV": -5.6, "upper_mark_eV": -2.2}, "Ta 5d": {"electrons_per_atom": 2.3, "centre_eV": -4.15, "lower_mark_eV": -6.0, "upper_mark_eV": -1.7}, "O 2p": {"electrons_per_atom": 5.1, "centre_eV": -2.83, "lower_mark_eV": -5.6, "upper_mark_eV": -0.7}}, "shares_within_0.3_eV_of_the_valence_band_top_percent": {"O 2p": 81, "Zn 3d": 16, "Ta 5d": 1, "the rest": 2}, "shares_within_0.3_eV_of_the_conduction_band_bottom_percent": {"Ta 5d": 74, "O 2p": 13, "the rest": 12}, "shares_of_the_highest_filled_state_percent": {"O 2p": 81, "Zn 3d": 17, "Ta 5d": 1, "the rest": 1}, "shares_of_the_lowest_empty_state_percent": {"Ta 5d": 76, "O 2p": 12, "the rest": 12}}, "ground_state": {"method": "r²SCAN", "program": "our DFT code", "energy_above_hull_meV_per_atom": 29, "magnetic_order": "none"}, "run_times": {"this_property": ["Our DFT code, r²SCAN single point with density of states (60 atoms, 48 k-points, 336-point k-mesh for the density of states): 27 min on 16 vCPUs (AMD EPYC)."]}}